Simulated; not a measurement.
{"what": "The least recoil energy that knocks HfF off a surface, as in sputtering and in the ion step of plasma atomic layer etching", "surface": "bare amorphous HfO₂, then modified (O replaced by 2 F: 6 in the cell, or 5.0 per nm²)", "kick": "It's given to the group HfF, led by its Hf, along the outward normal. All its atoms get the same velocity, whereas a real collision usually hits one. Of a recoil of the Hf alone, only 90% would be the motion of the group as a whole, so its threshold could be quite different.", "series": "Other records change the material, its ending, the modifier, its coverage, the kicked atoms or the angle.", "method": "Born–Oppenheimer molecular dynamics in plane-wave PAW DFT, with r²SCAN in VASP, a cutoff of 400 eV and no dipole correction. It has Γ alone, Gaussian smearing of 0.08 eV, whose free energy it follows, and the PAW files F, H, Hf_pv and O.", "search": "The kicked atoms are given one common velocity, and the rest start still, at 0 K. Velocity Verlet moves them on VASP's forces, with no thermostat and a time step that keeps each move under about 0.1 Å. As bonds stretch, the electrons are solved again from spin-polarised starts, and a lower state is taken. A trial near the threshold then goes back to about where that state became the lower. The energy that it still gains is added to the outward motion of the kicked atoms and their ligands. A trial ends once the leading atom has turned back, or has come clear, with whatever it carries, by 2.5 Å more than the covalent radii's sum and at least 4 Å, or by 0.8 Å less once it's over the whole slab and pulled by under 0.2 eV/Å. One that does neither in 1.6 ps or 700 steps, or that nears the slab's next image, counts as not leaving. One that is clear counts as leaving if it has energy to spare. That is its kinetic energy along the normal, less the binding that remains and the numerical drift of the total energy, of which a hot molecule, or one with atoms that weren't kicked, is charged only its rise's share. The binding comes from the slab and the fragment calculated apart, each neutral and as it stands. Kicks are tried until one that takes it off and one that doesn't lie within 6%. That assumes that a stronger kick never does less, which can fail where the atom runs into others or can take them with it. Where that seemed likely, a weaker kick was tried too.", "limits": "This is one site and one direction, and counts only the first flight. What leaves is taken to be neutral, and the electrons stay in their lowest state that was found. Their total spin is free to change, which a real flight may be too quick for, and would then cost more. There are no vibrations, which would spread the threshold, and no spin–orbit coupling, which would lower it for a heavy open-shell atom. It isn't the ion energy at which sputtering begins, since an ion passes on only part of its energy, and that has to be turned outwards.", "check_against_measurements": "Three thresholds in r²SCAN were checked against electron-beam damage. A threshold's largest part is the energy to free an atom, which was checked by 24 elements' cohesive energies, without zero-point or spin–orbit terms. In r²SCAN those are a mean of 0.36 eV (6%) off, and the differences between elements 0.51 eV (25%), of which 94% have the right sign. The three thresholds meet the marks that were set beforehand, and those differences miss theirs, of 20%. Neither check has a surface of this sort, so it's unchecked.", "slab": "Hf₂₈F₁₂H₆O₅₃, over 119 Å². The slab was cut from a glass that the learned potential PET-MAD-S 1.6 quenched from the melt, and that r²SCAN+rVV10 relaxed to zero stress. Its lower part is held, and carries three split water molecules. That potential placed the water, and annealed the slab, and r²SCAN+rVV10 then chose among several forms. Of the surface before its modification: This is one patch of 1.2 nm² of one glass, whose sites differ from each other and from other patches'. The modified layer is the lowest, in r²SCAN+rVV10 in our DFT code, of those that learned potentials proposed after 11,725 trial structures. A plasma leaves a layer that is less ordered, and often thicker. Its lattice is r²SCAN+rVV10's, from our DFT code. Its free atoms were relaxed in r²SCAN in VASP, to a largest force of 0.04 eV/Å.", "threshold_in_r²SCAN": {"eV": 14.4, "between_eV": [13.81, 14.43], "found": "where the spare energy vanishes, by interpolation", "the_Hf_leaves_just_above_it_as": "HfF₅"}, "doubts": ["Some of these results are doubtful; see the notes after them."], "the_kicked_atoms": {"about": "In r²SCAN, before the kick. Bonds are judged by distance, up to 1.25 times the covalent radii's sum, but none is counted between a compound's cations, and only one for an H on a non-metal. Bader's charges scatter by about 0.1 e between like atoms.", "kicked_mass_Da": 197.5, "depth_of_the_Hf_under_the_highest_atom_Å": 1.87, "bonds_to_the_rest_Å": {"Hf–F": [1.99, 2.02, 2.04, 2.07, 2.1]}, "bonds_within_the_group_Å": {"Hf–F": [1.88]}, "Bader_charges_e": {"the_kicked_Hf": 2.8, "the_whole_group": 2.14, "mean_of_the_atoms_that_hold_it": {"F": -0.74}}, "the_slab's_gap_on_these_k_points_eV": 4.44}, "frozen_removal_energy": {"about": "The energy to take the kicked atoms far away with every atom frozen, theirs and the slab's, as single points on the r²SCAN structure. The slab and the free atoms are each neutral, and each the lowest that a few starting spins led to. The other methods start from r²SCAN's electronic states, and only rVV10 has long-range dispersion. Nothing relaxes, so it's more than a desorption energy.", "eV": {"r²SCAN": 22.02, "r²SCAN+rVV10": 22.29, "PBEsol": 21.15, "RPBE": 19.26, "HSE06": 22.74}, "the_methods": "agree that it costs energy", "spread_eV": 3.48, "spread_%_of_r²SCAN's": 15.8, "moments_in_r²SCAN_μB": {"free HfF": 1, "the slab that is left": 2.99}}, "trials_in_r²SCAN": [{"kick_eV": 9.8, "outcome": "HfF₅ comes clear, but would fall back", "after_fs": 321, "steps_calculated": 111, "highest_rise_of_the_group's_centre_Å": 3.99, "binding_that_remains_eV": 4.05, "spare_eV": -3.49, "drift_of_the_total_energy_%_of_the_kick": 6.9}, {"kick_eV": 11.74, "outcome": "HfF₅ comes clear, but would fall back", "after_fs": 246, "steps_calculated": 90, "highest_rise_of_the_group's_centre_Å": 4.15, "binding_that_remains_eV": 4.21, "spare_eV": -2.06, "drift_of_the_total_energy_%_of_the_kick": 4.9}, {"kick_eV": 13.81, "outcome": "HfF₅ comes clear, but would fall back", "after_fs": 227, "steps_calculated": 88, "highest_rise_of_the_group's_centre_Å": 4.55, "kinetic_energy_along_the_normal_eV": 3.9, "binding_that_remains_eV": 4.18, "spare_eV": -0.61, "drift_of_the_total_energy_%_of_the_kick": 4.1}, {"kick_eV": 14.43, "outcome": "HfF₅ leaves", "after_fs": 225, "steps_calculated": 89, "highest_rise_of_the_group's_centre_Å": 4.68, "kinetic_energy_along_the_normal_eV": 4.34, "binding_that_remains_eV": 3.96, "spare_eV": 0.02, "drift_of_the_total_energy_%_of_the_kick": 4.3}, {"kick_eV": 15.08, "outcome": "HfF₅ leaves", "after_fs": 223, "steps_calculated": 90, "highest_rise_of_the_group's_centre_Å": 4.81, "kinetic_energy_along_the_normal_eV": 4.74, "binding_that_remains_eV": 3.76, "spare_eV": 0.64, "drift_of_the_total_energy_%_of_the_kick": 3.7}, {"kick_eV": 16.32, "outcome": "HfF₅ leaves", "after_fs": 178, "steps_calculated": 76, "highest_rise_of_the_group's_centre_Å": 4.22, "kinetic_energy_along_the_normal_eV": 5.78, "binding_that_remains_eV": 3.73, "spare_eV": 1.72, "drift_of_the_total_energy_%_of_the_kick": 3.3}, {"kick_eV": 18.68, "outcome": "HfF₅ leaves", "after_fs": 160, "steps_calculated": 76, "highest_rise_of_the_group's_centre_Å": 4.12, "kinetic_energy_along_the_normal_eV": 7.29, "binding_that_remains_eV": 4.01, "spare_eV": 2.97, "drift_of_the_total_energy_%_of_the_kick": 2.8}, {"kick_eV": 31.13, "outcome": "HfF₄ leaves", "after_fs": 94, "steps_calculated": 60, "highest_rise_of_the_group's_centre_Å": 3.69, "kinetic_energy_along_the_normal_eV": 16.85, "binding_that_remains_eV": 0.32, "spare_eV": 16.27, "drift_of_the_total_energy_%_of_the_kick": 1.2}], "the_slowest_flight_that_left": {"about": "In r²SCAN, after the kick of 14.43 eV. The rise, the kinetic energy and the pull are along the normal, for the centre of mass of the kicked atoms with any ligands that hung on them, less any that have broken away. Their moment is that within the PAW spheres, which hold only part of it.", "columns": ["fs", "rise_Å", "kinetic_energy_eV", "the_cell's_potential_energy_eV", "pull_back_eV_per_Å", "moment_μB"], "rows": [[15.09, 0.55, 12.31, 1.87, 6.85, 0.0], [31.68, 1.07, 7.95, 4.49, 9.22, 0.0], [50.42, 1.52, 4.41, 5.29, 4.93, 0.0], [75.49, 2.0, 3.26, 5.6, 2.59, 0.0], [107.2, 2.52, 2.62, 6.89, -2.25, 0.0], [135.32, 3.02, 4.02, 7.28, -2.04, 0.0], [158.94, 3.51, 4.46, 7.58, 0.22, 0.0], [185.0, 4.03, 3.55, 7.2, 1.83, 0.0], [212.65, 4.5, 2.51, 8.11, 2.14, 0.0]], "hardest_pull_eV_per_Å": 9.22, "at_a_rise_of_Å": 1.07, "as_HfF₅_comes_clear": {"angle_from_the_normal_deg": 4, "kinetic_energy_of_its_sideways_motion_eV": 0.03, "kinetic_energy_of_its_rotation_and_vibration_eV": 2.08, "kinetic_energy_of_the_slab_eV": 1.0, "largest_move_of_an_atom_of_the_slab_Å": 2.35}}, "tests_of_the_method": {"The frozen removal energy in r²SCAN on a shifted 2×2 mesh": {"eV": 22.04, "difference_eV": 0.02, "difference_%": 0.1}}, "structure": {"about": "In Å, with atoms counted from 0.", "cell": [[11.045, 0.0, 0.0], [-0.301, 10.819, 0.0], [0.0, 0.0, 26.9]], "symbols": ["O", "O", "O", "Hf", "Hf", "O", "O", "O", "Hf", "O", "Hf", "Hf", "O", "O", "O", "O", "O", "Hf", "O", "Hf", "Hf", "O", "O", "O", "O", "O", "O", "Hf", "O", "O", "Hf", "O", "Hf", "Hf", "O", "Hf", "O", "O", "O", "Hf", "O", "H", "H", "O", "H", "H", "O", "H", "H", "O", "Hf", "O", "O", "O", "O", "O", "Hf", "Hf", "O", "O", "Hf", "O", "O", "Hf", "O", "O", "O", "Hf", "O", "Hf", "O", "Hf", "O", "O", "O", "Hf", "Hf", "Hf", "Hf", "O", "O", "Hf", "O", "Hf", "O", "O", "F", "O", "F", "F", "F", "F", "F", "F", "F", "F", "F", "F", "F"], "positions": [[4.261, 1.958, 4.916], [9.528, 8.735, 4.066], [10.165, 4.413, 4.75], [1.026, 4.792, 4.981], [-0.088, 9.996, 4.558], [4.146, 7.474, 2.655], [6.901, 8.256, 4.61], [1.971, 3.436, 3.627], [3.057, 7.979, 4.209], [5.046, 4.194, 6.951], [2.333, 1.742, 4.914], [5.618, 2.347, 6.356], [9.872, 0.572, 5.287], [7.57, 2.533, 5.751], [1.544, 9.102, 3.87], [0.983, 5.385, 6.872], [2.018, 6.307, 4.3], [8.725, 8.243, 5.782], [9.403, 6.454, 6.39], [8.717, 4.309, 6.109], [5.617, 9.168, 6.042], [10.53, 9.066, 6.431], [4.279, 2.08, 8.061], [5.564, 0.263, 6.567], [1.72, 0.124, 5.932], [3.958, 7.954, 6.117], [6.887, 7.56, 6.973], [8.797, 1.012, 6.78], [7.66, 9.826, 6.836], [9.74, 2.813, 7.216], [-0.152, 6.857, 7.828], [7.726, 4.499, 7.956], [0.732, 10.249, 7.7], [0.517, 3.438, 7.92], [1.548, 3.061, 6.13], [6.206, 5.764, 7.69], [1.466, 8.172, 7.661], [6.846, 1.814, 8.203], [5.192, 9.052, 8.168], [3.387, 7.977, 8.179], [6.962, 5.309, 5.578], [6.879, 6.044, 4.958], [6.892, 8.544, 3.691], [1.034, 0.885, 3.479], [0.503, 1.544, 3.021], [2.618, 3.776, 3.006], [4.565, 9.685, 4.312], [4.377, 10.627, 4.22], [3.936, 6.808, 2.0], [4.213, 6.147, 8.339], [4.008, 3.966, 8.769], [9.415, 8.119, 8.779], [10.0, 0.192, 8.218], [10.314, 5.028, 8.634], [5.753, 4.249, 9.735], [2.781, 10.189, 8.617], [5.23, 0.329, 8.645], [7.356, 8.709, 8.803], [1.003, 1.499, 8.39], [3.792, 2.802, 10.513], [7.507, 3.174, 9.561], [-0.052, 3.105, 10.288], [0.405, 6.842, 9.924], [5.169, 3.362, 11.845], [6.905, 6.78, 9.384], [0.418, 9.88, 9.716], [6.626, 10.45, 9.628], [10.736, 1.031, 9.982], [8.325, 4.699, 10.774], [10.311, 5.112, 10.616], [8.823, 1.74, 10.211], [2.192, 10.055, 10.701], [2.035, 4.033, 9.165], [6.515, 2.111, 11.108], [2.943, 8.096, 10.188], [10.081, 8.553, 10.732], [7.415, 6.586, 11.303], [7.566, 11.162, 11.36], [5.242, -2.355, 13.007], [9.523, 10.475, 11.255], [0.963, 5.018, 11.766], [1.922, 3.193, 11.091], [9.459, 6.768, 11.603], [1.914, 6.847, 11.373], [7.915, 8.592, 10.855], [1.277, 11.946, 11.129], [3.399, 5.397, 10.95], [0.941, 8.571, 11.817], [7.869, 11.802, 13.133], [5.188, -2.313, 14.881], [3.676, -1.152, 12.491], [6.313, -0.78, 12.437], [5.425, 2.595, 13.556], [3.089, 3.44, 12.76], [7.082, -3.344, 13.186], [5.676, -3.309, 11.284], [3.616, -3.638, 12.943], [4.09, 10.976, 10.556], [6.433, -5.688, 12.266]], "held_atoms": [0, 1, 2, 3, 4, 5, 6, 7, 8, 9, 10, 11, 12, 13, 14, 15, 16, 17, 18, 19, 20, 21, 22, 23, 24, 25, 26, 27, 28, 29, 30, 31, 32, 33, 34, 35, 36, 37, 38, 39, 40, 41, 42, 43, 44, 45, 46, 47, 48], "kicked_atoms": [78, 89], "direction_of_the_kick": [0, 0, 1], "moves_of_over_0.2_Å_by_the_end_of_the_trial_at_14.43_eV": {"O 54": [0.01, 0.17, -0.17], "O 59": [0.06, 0.17, 0.1], "Hf 63": [-0.03, -0.02, 0.25], "O 64": [-0.15, 0.12, 0.05], "Hf 77": [0.08, -0.15, -0.15], "Hf 78": [-0.23, 0.09, 4.78], "O 84": [0.07, 0.2, -0.09], "F 86": [0.17, 0.43, 0.73], "F 88": [-1.01, -1.02, -0.24], "F 89": [-1.51, 1.22, 3.75], "F 90": [1.23, -0.91, 3.24], "F 91": [0.49, -0.9, 4.77], "F 92": [-0.14, -0.22, 0.12], "F 94": [-1.2, 0.43, 6.15], "F 95": [1.74, -0.03, 1.57], "F 96": [1.03, -0.43, 4.52]}}, "notes_on_the_results": {"doubts": ["At 14.43 eV, HfF₅ came clear with no moment, though it has an odd number of electrons when neutral. So it's probably an ion there, and the binding that remains, 3.96 eV (27% of the kick), includes the cost of making it neutral. As an ion, it may leave after a weaker kick."]}, "run_times": ["r²SCAN relaxation in VASP (99 atoms): 951 s on 16 vCPUs (AMD EPYC).", "single point in VASP (r²SCAN), 12 runs (93 to 99 atoms): 126 to 4,896 s each on 16 vCPUs (AMD EPYC, Intel Xeon).", "single points of a free atom or molecule in VASP, in several spin states (r²SCAN), 9 runs (2 to 6 atoms): 114 to 813 s each on 16 vCPUs (AMD EPYC, Intel Xeon).", "a leg of a r²SCAN trajectory in VASP, 26 runs (99 atoms): 919 to 5,224 s each on 16 vCPUs (AMD EPYC, Intel Xeon).", "single points in VASP (r²SCAN, r²SCAN+rVV10, PBEsol, RPBE), 2 runs (97 to 99 atoms): 639 to 1,497 s each on 16 vCPUs (AMD EPYC).", "single points of a free atom or molecule in VASP, in several spin states (r²SCAN, r²SCAN+rVV10, PBEsol, RPBE) (2 atoms): 140 s on 16 vCPUs (AMD EPYC).", "r²SCAN single point in VASP, with Bader's charges by critic2 (99 atoms): 226 s on 16 vCPUs (AMD EPYC).", "single points in VASP (r²SCAN, HSE06), 2 runs (97 to 99 atoms): 1,128 to 3,024 s each on 16 vCPUs (AMD EPYC).", "single points of a free atom or molecule in VASP, in several spin states (r²SCAN, HSE06) (2 atoms): 104 s on 16 vCPUs (AMD EPYC)."]}